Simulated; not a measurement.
{"formula": "V2Ir2Pd", "space_group": "P4/mbm", "property": "optical response and colour of a metal", "method": {"name": "r²SCAN", "program": "dft", "known_error": "In our tests on 21 metals, its reflectance near 633 nm missed the measured one by 4 percentage points in the median, but by 19 to 28 in copper, TiN and AuAl₂, and in an earlier test by 38 in VN."}, "notes": ["The spectrum is that of independent particles, without local fields or spin–orbit coupling. The free electrons' damping isn't calculated, but taken as 0.1 eV. The transitions between bands are smeared by 0.1 eV, and their lifetimes, which would smooth peaks and dips, are left out.", "A reflectance is a flat surface's at normal incidence, and the colour is that of its mirror reflection in daylight. They and ε are means over polarisations. The film is free-standing and has that mean ε, and the sunlight is AM1.5G. The sphere is far smaller than the wavelength, and a value for a range is a mean over photon energy.", "The lowest plasmon is taken as the first energy at which ε₁ rises through zero with an ε₂ under 2, or under 5 if that zero is sharp. The strongest peak of energy loss can lie far higher. Over 8 eV ε₁ often grazes zero, so the plasmon can be many eV wide, and another zero could have counted. Its energy hasn't been tested against measurement."], "structure": {"cell": {"a": 7.21, "c": 2.785}, "sites": [["V", "4g", 0.1628, 0.6628, 0], ["Ir", "4h", 0.3643, 0.8643, 0.5], ["Pd", "2b", 0, 0, 0.5]], "relaxed_in": "r²SCAN", "starting_structure": "a calculated one from the Alexandria database"}, "values": {"unscreened_plasma_energy_of_free_electrons_eV": 3.64, "least_unscreened_plasma_energy_over_polarisations_eV": 2.98, "polarisation_of_plasmon_and_onset": "along c", "lowest_plasmon_eV": 11.77, "interband_onset_eV": null, "reflectance_percent": {"450 nm": 59, "550 nm": 58, "633 nm": 59, "650 nm": 59}, "permittivity_at_633_nm": {"ε1": 8.6, "ε2": 34}, "interband_ε2": {"0.5 eV": 75, "0.75 eV": 70, "1 eV": 39, "1.25 eV": 32, "1.5 eV": 31, "2 eV": 34, "3 eV": 28, "5 eV": 10}, "colour_CIELAB": {"L*": 81, "a*": 1, "b*": -1, "C*": 1}, "sunlight_absorbed_by_an_opaque_piece_percent": 39, "daylight_through_a_10_nm_film_percent": 13, "width_of_hyperbolic_range_eV": 0.0, "absorption_of_a_small_sphere_in_water_um2_per_um3": {"400 to 700 nm": 8.0, "700 to 1350 nm": 3.8}, "mean_interband_ε2_from_800_to_2500_nm": 47}, "ground_state": {"method": "r²SCAN", "program": "dft", "energy_above_hull_meV_per_atom": 100, "magnetic_order": "none"}, "notes_on_the_results": {"notes": ["The free electrons' plasma energy is 3.64 eV (3.0 across c and 4.7 along c). The plasmon is given for light polarised along c, where the crystal conducts best. That polarisation's ε₁ first rises through zero at 1.08 eV, but with an ε₂ of 29 that is too damped to count as a plasmon. The lowest zero that is sharp, or has little loss, is the plasmon at 11.77 eV.", "For light polarised along c, the ε₂ of the transitions between bands is already over 1 at 0.3 eV, the lowest energy that is looked at, so no onset is given. A clear window, in which it stays under 1 just above the plasmon, is looked for only where the plasmon lies under 5 eV.", "The absorption of a small sphere of it in water has no strong, clear peak between 0.5 and 5 eV, but rises to 43 μm² per μm³ by 5 eV. The sphere's plasmon needs ε₁ near −3.5 and a small ε₂.", "From 0.39 eV to 0.74 eV, ε₁ is negative for one polarisation and positive for another, and that is the widest of several such stretches. But to count as hyperbolic it has to be larger in size than ε₂ in both, and no such range is 0.05 eV wide. Within that stretch it comes nearest at 0.56 eV, where ε is 29 + 85i across c and −72 + 68i along c."]}, "run_times": {"this_property": ["r²SCAN single point with independent-particle optics (10 atoms, 400 k-points, 200-point k-mesh for the optics, 176 bands, k·p interpolation between the k-points): 2.7 min on 4 vCPUs (Intel Xeon)."]}}